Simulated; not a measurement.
{"formula": "Nb12O29", "space_group": "C2/m", "property": "magnetic ground state among collinear orders", "method": {"name": "r²SCAN", "program": "dft", "known_error": "On oxides and halides that come out as metals without a U in our tests, it told rightly whether a magnet has a net moment or is an antiferromagnet in 25 of 44, and gave moments to 32 of 38 that have no magnetic order."}, "notes": ["The moments are spins alone, and a site's is that within a sphere whose radius is about 0.4 of its atom's shortest bond.", "A label such as Nb1 counts that element's sites, in the structure's order.", "The polarisation is averaged over about 0.1 eV.", "Without a U, r²SCAN can turn an insulating oxide or halide with moments into a metal.", "r²SCAN can give a metal moments that are too large, or that the real one lacks, and can choose the wrong order."], "caution": "Some of these results are doubtful; see the notes after them.", "values": {"magnetic_order": "ferromagnetic", "kind_of_order_is_decided_in_this_method": true, "net_moment_μB_per_formula_unit": 1.41, "magnetisation_T": 0.029, "site_moments_μB": {"Nb1": 0.1, "Nb3": 0.08, "Nb4": 0.05, "Nb5": 0.05, "Nb6": 0.03}, "spin_polarisation_at_fermi_level_percent": 57, "list_of_orders": [{"order": "parallel spins", "energy_meV_per_magnetic_atom": 0}, {"order": "no moments", "energy_meV_per_magnetic_atom": 8.5}]}, "structure": {"cell": {"a": 20.845, "b": 3.812, "c": 15.786, "beta": 113.11}, "sites": [["Nb", "4i", 0.0386, 0, 0.1305], ["Nb", "4i", 0.0669, 0, 0.6016], ["Nb", "4i", 0.1191, 0, 0.4032], ["Nb", "4i", 0.1447, 0, 0.871], ["Nb", "4i", 0.2228, 0, 0.1324], ["Nb", "4i", 0.3011, 0, 0.4002], ["O", "2a", 0, 0, 0], ["O", "4i", 0.031, 0, 0.4384], ["O", "4i", 0.0567, 0, 0.8673], ["O", "4i", 0.0771, 0, 0.2831], ["O", "4i", 0.0993, 0, 0.7235], ["O", "4i", 0.1377, 0, 0.1385], ["O", "4i", 0.1659, 0, 0.5729], ["O", "4i", 0.1895, 0, 0.0014], ["O", "4i", 0.2185, 0, 0.4163], ["O", "4i", 0.249, 0, 0.8586], ["O", "4i", 0.2703, 0, 0.2776], ["O", "4i", 0.3336, 0, 0.1396], ["O", "4i", 0.3664, 0, 0.5563], ["O", "4i", 0.4131, 0, 0.413], ["O", "4i", 0.4547, 0, 0.8508]], "relaxed_in": "r²SCAN", "starting_structure": "a calculated one from the Materials Project"}, "measured": ["The measured magnetic order is antiferromagnetic, at low temperature (quoted by McQueen et al., arXiv:0708.0673, 2007).", "A real order can be non-collinear, or repeat over a longer distance than any of the few arrangements that are calculated."], "ground_state": {"method": "r²SCAN", "program": "dft", "energy_above_hull_meV_per_atom": 0}, "notes_on_the_results": {"notes": ["By their coarse meshes of k-points, the list's energies can be several meV off.", "The pairs that O bridges at over 140° are Nb–O–Nb at 3.79 to 3.96 Å (146 to 180°).", "This is the lowest state found from 12 collinear starts. The list's distances and energies, per magnetic atom, are from rougher runs with fewer k-points, on the structure relaxed from parallel spins. With the two compared states relaxed and with the full k-points, the best other state lies 7.4 meV per magnetic atom higher. The atoms that count as magnetic here are half of the Nb.", "The ground state's Fermi level lies about 0.7 eV above a gap of about 2.2 eV, with 2 electrons between them for every 41 atoms."]}}